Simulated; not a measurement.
{"formula": "NaYRuH6", "space_group": "F-43m", "property": "point defect", "of": {"defect": "Ru vacancy"}, "method": {"name": "HSE06 supercell at one k-point, with the atoms held where r²SCAN left them after a search in PBEsol, and corrected for its size", "program": "VASP 6.6.1, with our DFT code for the band gap and the permittivities, and pydefect 0.10.1 for the correction"}, "notes": ["At a charge of 0 or above, the vacancy's holes can bond the anions around it in many ways. So further starting structures brought those anions together, or moved one towards the empty site. The most promising new structures, if any, were also relaxed in r²SCAN, and count where it finds them clearly lower. A still lower one isn't ruled out.", "Only the nearest neighbours are listed, so longer bonds may be left out.", "In such a compound of Ru, HSE06's gap may be too wide as well as too narrow, and the levels' depths err with it.", "The remaining notes are on the crystal's structure and ground state.", "The gap in r²SCAN is typically 20 to 30% too narrow, by our tests."], "structure": {"cell": {"a": 6.994}, "sites": [["Na", "4a", 0, 0, 0], ["Y", "4b", 0.5, 0.5, 0.5], ["Ru", "4c", 0.25, 0.25, 0.25], ["H", "24g", 0.0075, 0.25, 0.25]], "relaxed_in": "r²SCAN", "starting_structure": "a calculated one, made by putting other elements into a structure from the Materials Project or the Crystallography Open Database and relaxing it with the learned potential PET-OMat"}, "values": {"host_band_gap_eV": 3.95, "stable_charges": [2, 0, -2], "transition_levels": [{"charges": "+2/0", "above_valence_band_eV": 2.23, "below_conduction_band_eV": 1.71}, {"charges": "0/-2", "above_valence_band_eV": 2.89, "below_conduction_band_eV": 1.06}]}, "ground_state": {"method": "r²SCAN", "program": "our DFT code", "energy_above_hull_meV_per_atom": 0, "magnetic_order": "none"}, "notes_on_the_results": {"notes": ["Charges from +2 to −2 were calculated, in a supercell of 72 atoms whose images lie 9.9 Å apart. There, at one mean-value k-point, away from Γ, VASP relaxed 20 defect structures with PBEsol, and then, with r²SCAN, the best at each charge that the defect held. A relaxation stops, often at its first step in the second functional, once it is predicted to gain under 4 meV more in the first or 8 meV in the second, and that gain is counted. One that runs out of steps may have up to 50 meV left. The size correction (after Kumagai and Oba) uses a static permittivity of 11.8.", "VASP then ran HSE06 on five of the defect's structures and on the perfect cell, with the atoms held. Those are the states that were stable in r²SCAN or might become so, and the hybrid hasn't tested any other charge. The valence-band top is the perfect cell's highest level, moved by r²SCAN's step from its k-point to the true top, and the gap of 3.9 eV is HSE06's by our DFT code.", "As the Fermi level rises through the gap, the defect's charge goes from +2 to 0, then −2. (+2/0) lies 2.23 eV above the valence-band top and 1.71 eV below the conduction-band bottom. It takes more than one electron at once (negative U), and there the charge +1 lies 0.69 eV higher. (0/−2) lies 2.89 eV above the valence-band top and 1.06 eV below the conduction-band bottom. It takes more than one electron at once (negative U), and there the charge −1 lies 1.11 eV higher.", "Counting from the valence-band top, the study from r²SCAN's energies, in the same gap, has (+2/0) at 2.18 eV; (0/−2) at 2.82 eV.", "At a charge of −2, its 6 nearest H (at first 1.70 Å away) move about 0.1 Å outwards. At a charge of 0, one H atom nearby moves 2.2 Å, into the empty site, and then has 1 H at 0.80 Å. At a charge of +2, one H atom nearby moves 2.2 Å, into the empty site, and then has 1 H at 0.80 Å, while 2 other H atoms move 2.0 to 2.1 Å, and 4 atoms have between them formed 2 H–H bonds of 0.80 Å."], "on_the_method": {"known_error": "This sort of defect wasn't checked systematically, but donors' levels deeper than 0.1 eV were 0.3 eV from measured ones on average, and anion vacancies' 0.5 eV."}}, "run_times": {"this_property": ["Our DFT code, r²SCAN single point (9 atoms, 5×5×5 k-mesh): 5 s on 4 vCPUs (Intel Xeon).", "Our DFT code, HSE06 single point with band energies (9 atoms, 5×5×5 k-mesh, bands at 3 k-points): 11 s on 16 vCPUs (Intel Xeon).", "Our DFT code, r²SCAN single point with band energies (9 atoms, 6×6×6 k-mesh, bands at 4 k-points): 8 s on 4 vCPUs (Intel Xeon).", "Our DFT code, r²SCAN DFPT Γ-point phonons, permittivity and Born charges with their ground state (9 atoms, 6×6×6 k-mesh, further k-points of its own for the field's response): 20 s on 16 vCPUs (Intel Xeon).", "pydefect, finite-size charge corrections, 24 runs: 1 to 3 s each on 4 vCPUs, summing to 50 s.", "Its runs, timed or not, include those on the perfect crystal, and the semilocal search for the defect's structures."]}}